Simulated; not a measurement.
{"property": "capture of carriers at a defect's level", "host": "hafnon, HfSiO₄", "formula": "HfSiO4", "space_group": "I4_1/amd", "defect": "a vacancy of Si", "symbol": "v_Si", "level": "(-1/-2)", "method": "Every value is calculated by DFT, and not measured, in our plane-wave PAW DFT code. Each is under its method's name: the screened hybrid HSE06; DD-r²SCAN, which is r²SCAN with a share of 1/ε∞ = 0.269 of unscreened exact exchange; the middle-range hybrid HISS; or plain r²SCAN, whose gap is too narrow. The cell has 180 sites, on r²SCAN's lattice, with one mean-value k-point and smooth cutoffs centred on 510 eV (HSE06 and HISS) and 540 eV (DD-r²SCAN and r²SCAN). Each charge's start came from a search of many sites, shapes and spins in r²SCAN and HSE06, on an earlier build. HSE06 relaxed those starts. To find two states that a downhill path joins, one charge's structure is then given the other charge and relaxed. Each method relaxed both states at those spins, and followed each along the line through the minima, with closed shells kept unpolarised. Lower electronic states were searched for at both minima's structures, and not at the other points. The points take a looser SCF tolerance than the default, which moved a test's energy by under 0.2 meV. Where the carrier leaves its orbital on the defect, the difference of the two curves is extended as a straight line. Levels have Kumagai and Oba's correction (Phys. Rev. B 89, 195205), and count from that method's own band edges. The ions beyond the cell are added, as a second vibration that a point charge displaces, to the relaxation energies, Huang–Rhys factors, light, barriers and cross-sections. Cross-sections follow Alkauskas, Yan and Van de Walle (Phys. Rev. B 90, 075202), on each method's anharmonic curves. All take HSE06's electron–phonon coupling with the bands within 26 meV of the edge, uncorrected for the cell's charge, and a point charge's Sommerfeld factor at HSE06's harmonic mean mass. That analysis is by our own code. There is no spin–orbit coupling, dispersion term, vibrational entropy or narrowing of the gap by vibrations.", "lab_check": {"result": "This kind missed most of the marks that were set before it was compared with measurements. Only its levels passed. The figures are HSE06's, mostly for Si, Ge and GaN, and no gate oxide or silicon nitride was checked.", "levels": "Passed in HSE06 and DD-r²SCAN, and missed in the other two. 55 of 57 were found, and missed by 0.13 eV on average (10% of the gap), and by up to 0.67. DD-r²SCAN's missed by 0.13, HISS's by 0.18 and r²SCAN's by 0.28. Differences within a host missed by 0.14 eV, which is 90% of their mean size, though those over 0.2 eV had the right sign in 93% of pairs. The only three in oxides (Ga₂O₃ and ZnO) were all about 0.4 eV too shallow (34 to 71% of their depth). HSE06's gaps of GaN and AlN are 8% too narrow, and the other hybrids' 5 to 16% too wide. Oxides' gaps may be further off.", "relaxation_energies": "Missed. 20 were too large by 0.17 eV on average (53% of the measured mean), as an offset and not a factor, and the other hybrids' were larger still. In GaN about 0.07 eV of that comes from how the measured ones are defined. Changes within a host were good to 28%, and those over 0.1 eV had the right sign in 96% of pairs. Ten phonon energies were 37% too low, largely as they leave out the ions beyond the cell.", "light": "Missed. All 16 energies were too low, by 0.45 eV on average (17%; DD-r²SCAN's missed by 12% and HISS's by 11%) and by up to 1.3 in ZnO, though changes over 0.2 eV within a host all had the right sign. Ten widths in GaN were within 11% on average, but their order was unreliable.", "cross_sections": "Missed badly. 30 of 44 got a value. The 16 that release under three times their relaxation energy were off by a median factor of 10, and by up to 10⁵. The other 14 were off by a median factor of about 6,000, and by up to 10¹⁰ or more, nearly all too low, as were all 7 at attractive centres.", "barriers": "Missed. The cross-sections' own had a value for only 11, which missed by 0.02 eV on average, or as much as their size. Of the 16 classical barriers on the curves, 8 were under 0.1 eV, and the rest were 0.12 to 2.3 eV. So a high barrier or a small cross-section here doesn't show that the real capture is slow."}, "known_error": "A random sample, of 69 levels of 25 defects, was repeated in HSE06 in a cell about twice as large, at one k-point. In gaps over 2 eV the levels moved by 0.3% of the gap on average, the relaxation energies by 1.5% of their mean and the barriers by 5% of theirs. In narrower gaps those were 1.3%, 7% and 27%, the last mostly in a few cases. Cross-sections typically moved under twofold, but at worst by over 10⁵ (in Ge). By the later, fuller set of those repeats, about one in nine distances between the minima, and one in seven Huang–Rhys factors, moved by 10% or more. Searching 26 crossings in all coordinates changed their barriers by about 20% of their mean, and lowered 5 by over 0.1 eV. In a small cell, VASP's HSE06 repeated 172 sums of the two relaxation energies to 0.3% of their mean in the wider gaps, and to 0.5% in the narrower. In one more it ended in another electronic state, and was 55% higher. A barrier that rests on an extended curve is rough. Searching 61 defects again, with three times the random moves, found a lower state at 7 of their 183 stable charges (4%).", "definitions": "Q is the mass-weighted distance along the straight line from the higher charge's minimum (x = 0) to the lower's (x = 1). A charge's relaxation energy is its energy at the other's structure above its own minimum. Its phonon energy is from the cell's curvature along Q about that minimum, and its Huang–Rhys factor counts the phonons in its relaxation. A barrier on the curves is the least classical energy at which the two states meet, with the carrier at its band's edge. Tunnelling or a crossing off the line can make a real activation energy far lower, and a repulsive centre's field adds to it. Marcus's is (released − λ)²/4λ, for the mean relaxation energy λ, where the two are within twofold. A capture is inverted if it releases more than the final charge's relaxation energy. Light's energies are vertical ones, between the level and that band's edge. They're given where they lie in the gap and both charges keep the carrier on the defect, and don't show that it glows. A width is at half height, for a Gaussian. It takes one vibration along the line for all those in the cell, and so is narrower than they would give wherever soft and stiff ones both take part. A cross-section is for direct capture by many phonons alone, into one final structure, and is the coefficient over √(3kT/m), with the density-of-states mass. It leaves out capture through excited or hydrogen-like states, other vibrations, Auger capture and light, so a real one can be far larger. The carrier is taken to be in its band, though many oxides trap holes by themselves. A host's atom between the sites, with an empty site beside it, has sometimes just swung aside by about 1 Å, with its bonds whole. A small v is a vacancy.", "notes_with_values_in_HSE06_unless_they_name_another_method": ["Some of these results are doubtful; see the notes after them."], "band_gap_eV": {"HSE06": 7.24, "DD-r²SCAN": 8.59, "HISS": 8.21, "r²SCAN": 5.99}, "level_above_valence_band_eV": {"HSE06": 6.14, "DD-r²SCAN": 6.83, "HISS": 6.88, "r²SCAN": 5.18}, "distance_between_the_minima_u½Å": {"HSE06": 3.68, "DD-r²SCAN": 3.71, "HISS": 3.75, "r²SCAN": 3.46}, "longest_move_of_an_atom_Å": {"HSE06": 0.17, "DD-r²SCAN": 0.17, "HISS": 0.18, "r²SCAN": 0.17}, "part_of_each_relaxation_energy_from_ions_beyond_the_cell_eV": 0.31, "states": [{"charge": -1, "net_spin_μB": 1, "structure_in_HSE06": "One O lies between the sites, with 1 O at 1.30 Å. A 4-fold site of Si is empty, 1.13 Å from the O. A 3-fold site of O is empty, 1.37 Å from the O. The two empty sites are 1.62 Å apart.", "relaxation_energy_eV": {"HSE06": 1.16, "DD-r²SCAN": 1.22, "HISS": 1.24, "r²SCAN": 1.08}, "phonon_energy_meV": {"HSE06": 23, "DD-r²SCAN": 24, "HISS": 24, "r²SCAN": 24}, "Huang_Rhys_factor": {"HSE06": 40.0, "DD-r²SCAN": 41.0, "HISS": 42.0, "r²SCAN": 36.0}}, {"charge": -2, "net_spin_μB": 2, "structure_in_HSE06": "One O lies between the sites, with 1 O at 1.32 Å. A 4-fold site of Si is empty, 1.09 Å from the O. A 3-fold site of O is empty, 1.50 Å from the O. The two empty sites are 1.62 Å apart.", "relaxation_energy_eV": {"HSE06": 1.01, "DD-r²SCAN": 1.08, "HISS": 1.09, "r²SCAN": 0.95}, "phonon_energy_meV": {"HSE06": 21, "DD-r²SCAN": 22, "HISS": 22, "r²SCAN": 22}, "Huang_Rhys_factor": {"HSE06": 37.0, "DD-r²SCAN": 39.0, "HISS": 39.0, "r²SCAN": 33.0}}], "electron_capture": {"reaction": "v_Si(-1) + e⁻ → v_Si(-2)", "centre": "repulsive", "energy_released_eV": {"HSE06": 1.1, "DD-r²SCAN": 1.76, "HISS": 1.33, "r²SCAN": 0.81}, "barrier_on_the_curves_eV": {"HSE06": 0.0, "HISS": 0.02, "r²SCAN": 0.01}, "Marcus's_barrier_eV": {"HSE06": 0.0, "DD-r²SCAN": 0.08, "HISS": 0.01, "r²SCAN": 0.01}, "emitted_light_eV": {"HSE06": 0.09, "DD-r²SCAN": 0.68, "HISS": 0.24}, "its_width_at_0_K_eV": {"DD-r²SCAN": 0.49}, "absorbed_light_that_frees_the_carrier_eV": {"HSE06": 2.26, "DD-r²SCAN": 2.97, "HISS": 2.57, "r²SCAN": 1.9}, "doubts_on_the_cross_section": "A point charge overstates the repulsion of so heavy or weakly screened a carrier.", "direct_multiphonon_cross_section_at_300_K_cm²": {"HSE06": 5.3e-19, "DD-r²SCAN": 2.8e-20, "HISS": 3.8e-19, "r²SCAN": 3.9e-19}, "its_range_among_the_hybrids_in_decades": 1.3, "in_HSE06": {"coupling_eV_per_u½Å": 0.0084, "coupling_taken_at": "v_Si(-2)", "Sommerfeld_factor_at_300_K": 8.7e-05, "coefficient_at_300_K_cm³_per_s": 2.5e-12, "cross_section_cm²": {"150 K": 3.3e-20, "450 K": 1.8e-18}, "its_activation_energy_near_300_K_eV": 0.09}}, "hole_capture": {"reaction": "v_Si(-2) + h⁺ → v_Si(-1)", "centre": "attractive", "energy_released_eV": {"HSE06": 6.14, "DD-r²SCAN": 6.83, "HISS": 6.88, "r²SCAN": 5.18}, "barrier_on_the_curves_eV": {"HSE06": "over 2.5", "DD-r²SCAN": "over 2.5", "HISS": "over 2.5", "r²SCAN": "over 2.5"}, "Marcus's_barrier_eV": {"HSE06": "over 2.5", "DD-r²SCAN": "over 2.5", "HISS": "over 2.5", "r²SCAN": "over 2.5"}, "emitted_light_eV": {"HSE06": 4.98, "DD-r²SCAN": 5.61, "HISS": 5.64, "r²SCAN": 4.1}, "its_width_at_0_K_eV": {"HSE06": 0.53, "DD-r²SCAN": 0.53, "HISS": 0.54, "r²SCAN": 0.52}, "absorbed_light_that_frees_the_carrier_eV": {"HSE06": 7.16, "DD-r²SCAN": 7.91, "HISS": 7.97}, "doubts_on_the_cross_section": "In HSE06 the capture releases over three times its relaxation energy, where one vibration gives far too little, and other routes usually take over. The coupling along the line is very weak, as it is where symmetry forbids it, so other vibrations, or a band just past the edge, may carry the capture. An attractive centre often captures much faster through its hydrogen-like states.", "direct_multiphonon_cross_section_at_300_K_cm²": {"HSE06": "under 1e-24", "DD-r²SCAN": "under 1e-24", "HISS": "under 1e-24", "r²SCAN": "under 1e-24"}, "in_HSE06": {"coupling_eV_per_u½Å": 0.0014, "coupling_taken_at": "v_Si(-1)", "Sommerfeld_factor_at_300_K": 42.0}}, "agreement_between_methods": {"the_level_lies": {"in the gap's upper half": "HSE06, DD-r²SCAN, HISS and r²SCAN"}, "the_lower_barrier_on_the_curves_is": {"the electron's": "HSE06, DD-r²SCAN, HISS and r²SCAN"}, "the_electron's_capture_is": {"inverted": "HSE06, DD-r²SCAN and HISS", "not inverted": "r²SCAN"}, "the_hole's_capture_is": {"inverted": "HSE06, DD-r²SCAN, HISS and r²SCAN"}, "range_of_λ_among_the_hybrids_as_percent_of_its_mean": 7}, "atoms_in_HSE06": {"orbital_that_takes_the_carrier": "By Löwdin's projections at x = 0.5 and one k-point, which can make like atoms differ, it has 52% on Hf1 (mostly d) and 24% on Hf2 (mostly d), and 2% on the half of the atoms that is furthest from the defect.", "columns": "atom | place at x = 0, in Å from the defect's middle | move to x = 1, in Å | moments at x = 0 and 1, in μB | Bader charges likewise", "nearest_atoms": ["O1 | 0.55 0.10 -0.30 | 0.04 -0.11 -0.09 | 0.63 0.72 | -0.23 -0.20", "O2 | 0.97 -0.42 -1.42 | 0.03 -0.14 -0.10 | 0.27 0.25 | -0.56 -0.62", "O3 | -0.30 -1.89 0.93 | -0.01 0.01 -0.04 | 0.03 0.05 | -1.24 -1.24", "O4 | -1.57 -0.67 -1.65 | 0.01 -0.01 -0.02 | 0.00 0.00 | -1.24 -1.24", "Hf1 | -0.27 2.78 1.08 | -0.01 -0.15 0.08 | 0.00 0.46 | 2.82 2.45", "O5 | -0.27 1.39 2.82 | 0.00 0.01 0.16 | 0.00 0.04 | -1.55 -1.60", "Hf2 | -0.27 -0.85 2.59 | -0.01 0.12 -0.07 | 0.00 0.25 | 2.80 2.68", "O6 | 3.13 0.56 0.02 | 0.01 0.00 -0.01 | 0.00 0.00 | -1.53 -1.53", "O7 | 0.94 2.68 -0.78 | 0.01 -0.05 0.00 | 0.02 0.02 | -1.53 -1.54", "O8 | -1.46 2.60 -0.76 | -0.03 0.00 -0.02 | 0.00 0.01 | -1.54 -1.55", "Hf3 | 3.08 -0.66 -1.88 | 0.01 -0.01 -0.03 | 0.01 0.02 | 2.82 2.82", "O9 | -0.27 -2.80 3.17 | 0.00 0.04 -0.04 | 0.00 0.01 | -1.54 -1.55", "O10 | -0.27 4.76 0.71 | 0.00 -0.03 -0.01 | 0.00 0.02 | -1.51 -1.54"]}, "curves_in_HSE06": {"columns": "x | Q in u½Å | the cell's energy in eV above its own minimum, of v_Si(-1) | of v_Si(-2). Brackets mark a point that the curve leaves out, as one charge's electrons are changing their state there or before it, and a dash one that wasn't obtained.", "points": ["-1.67 | -6.16 | 2.609 | –", "-1.24 | -4.56 | 1.407 | –", "-0.82 | -3.01 | 0.605 | (2.022)", "-0.40 | -1.48 | 0.143 | 1.357", "0.00 | 0.00 | 0.000 | 0.709", "0.25 | 0.92 | 0.055 | 0.401", "0.50 | 1.84 | 0.217 | 0.179", "0.75 | 2.76 | 0.485 | 0.045", "1.00 | 3.68 | 0.856 | 0.000", "1.44 | 5.31 | 1.759 | 0.141", "1.91 | 7.03 | 3.050 | 0.603", "2.38 | 8.77 | 4.690 | 1.407", "2.87 | 10.56 | 6.722 | 2.612"]}, "host_crystal": {"primitive_cell_Å": ["3.2906 3.2906 2.9854", "-3.2906 -3.2906 2.9854", "3.2906 -3.2906 -2.9854"], "supercell_matrix": [[3, 1, 1], [-1, 0, 2], [-2, -3, -2]], "nearest_image_Å": 13.7, "means_over_directions_in_r²SCAN": {"optical_permittivity": 3.72, "static_permittivity": 11.6, "mean_longitudinal_optical_phonon_meV": 95}, "masses_of_one_band_and_valley_in_HSE06": {"electron": {"density_of_states": 6.1, "harmonic_mean": 2.6}, "hole": {"density_of_states": 3.6, "harmonic_mean": 2.3}}}, "notes_on_the_results": {"notes_with_values_in_HSE06_unless_they_name_another_method": ["This v_Si(-2) lies 2.62 eV above the lowest that was found at that charge, and so is metastable. The level between the two charges' lowest states is at 3.52 eV from the valence band's edge.", "v_Si(-2) is never the lowest charge (a negative U), by at least 0.47 eV: -1 and -4 are equal at 3.05 eV from the valence band's edge.", "At its own structure v_Si(-2) has a lower electronic state than the one whose values are given: by 0.60 eV in r²SCAN (net spin 0 μB).", "At the other charge's structure v_Si(-2) has a lower electronic state than the one whose values are given: by 1.48 eV in HSE06 (net spin 0 μB), 1.49 eV in HISS (net spin 0 μB) and 1.53 eV in r²SCAN (net spin 0 μB)."]}, "run_times": ["HSE06 relaxation and search for lower electronic states in our DFT code, 4 runs (179 atoms): 37 to 80 s each on one H200.", "HSE06 in our DFT code: both charges' relaxations, the points of both curves, and the searches for lower electronic states (179 atoms): 336 s on one H200.", "HSE06 relaxation of the perfect supercell, and band edges in the primitive cell, in our DFT code (180 atoms): 23 s on one H200.", "HSE06 electron–phonon couplings with the band edges in our DFT code (179 atoms): 316 s on one H200.", "DD-r²SCAN in our DFT code: both charges' relaxations, the points of both curves, and the searches for lower electronic states (179 atoms): 574 s on one H200.", "DD-r²SCAN relaxation of the perfect supercell, and band edges in the primitive cell, in our DFT code (180 atoms): 21 s on one H200.", "HISS in our DFT code: both charges' relaxations, the points of both curves, and the searches for lower electronic states (179 atoms): 457 s on one H200.", "HISS relaxation of the perfect supercell, and band edges in the primitive cell, in our DFT code (180 atoms): 57 s on one H200.", "r²SCAN in our DFT code: both charges' relaxations, the points of both curves, and the searches for lower electronic states (179 atoms): 1,634 s on 32 vCPUs (AMD EPYC).", "r²SCAN relaxation of the perfect supercell, and band edges in the primitive cell, in our DFT code (180 atoms): 29 s on 32 vCPUs (AMD EPYC)."]}